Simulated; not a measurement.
{"formula": "C5H9ClN6O2", "space_group": "P2_1", "property": "spin–orbit splittings at the band edges", "method": {"name": "r²SCAN with spin–orbit coupling", "program": "dft", "known_error": "In our tests on 11 semiconductors with no atom heavier than tellurium, r²SCAN's split-off energies were typically 5% under the measured ones (in Carrier and Wei, arXiv:cond-mat/0403409), while its gaps are usually too narrow, and its spin splittings have had only one test against measurement (Sakano et al., arXiv:1205.3005)."}, "notes": ["The bands, and so the gap, were made self-consistent with spin–orbit coupling, with no atom moved.", "Coordinates of k are in the reciprocal axes of the conventional cell.", "The remaining notes are on the crystal's structure and ground state.", "In a crystal of molecules, the gap in r²SCAN+rVV10 was typically 35 to 45% narrower than by G₀W₀ in our tests."], "values": {"r²SCAN_gap_without_the_coupling_eV": 2.92, "r²SCAN_gap_with_the_coupling_eV": 2.92, "valence_top_at": "Γ", "conduction_bottom_at": "zone-boundary point k = (0, 0, 0.5)", "valence_spin_splitting_meV": 0, "valence_spin_splitting_coefficient_α_eV_Å": "under 0.05", "conduction_spin_splitting_meV": 0, "conduction_spin_splitting_coefficient_α_eV_Å": "under 0.05"}, "structure": {"cell": {"a": 5.772, "b": 11.141, "c": 7.783, "beta": 113.3}, "sites": [["C", "2a", 0.0448, 0, 0.4393], ["C", "2a", 0.105, 0.1864, 0.7864], ["C", "2a", 0.201, 0.1082, 0.5095], ["C", "2a", 0.2256, 0.1899, 0.6561], ["C", "2a", 0.3086, 0.5111, 0.0974], ["H", "2a", 0.0691, 0.9666, 0.3158], ["H", "2a", 0.0986, 0.93, 0.5464], ["H", "2a", 0.1492, 0.2584, 0.8897], ["H", "2a", 0.1534, 0.5211, 0.5962], ["H", "2a", 0.1276, 0.6718, 0.0042], ["H", "2a", 0.2144, 0.4032, 0.2668], ["H", "2a", 0.4101, 0.5966, 0.907], ["H", "2a", 0.4714, 0.3548, 0.2155], ["H", "2a", 0.4475, 0.9558, 0.0148], ["O", "2a", 0.3976, 0.1178, 0.2968], ["O", "2a", 0.4726, 0.2583, 0.5327], ["N", "2a", 0.0424, 0.5985, 0.2205], ["N", "2a", 0.1453, 0.5993, 0.0928], ["N", "2a", 0.3498, 0.1483, 0.43], ["N", "2a", 0.3436, 0.419, 0.2116], ["N", "2a", 0.3856, 0.2769, 0.6673], ["N", "2a", 0.4302, 0.5214, 0.985], ["Cl", "2a", 0.1888, 0.7932, 0.8293]], "relaxed_in": "r²SCAN+rVV10", "starting_structure": "a measured one from the Crystallography Open Database"}, "ground_state": {"method": "r²SCAN+rVV10", "program": "dft", "energy_above_hull_meV_per_atom": 369, "magnetic_order": "none"}, "notes_on_the_results": {"notes": ["Without the coupling, neither edge is a threefold level that lies clear of the other bands, so no split-off energy is given.", "Spins at the valence edge: the band's two branches lie within 1 meV of each other. Near Γ they have no splitting that is linear in k, or one with a coefficient under 0.05 eV Å.", "Spins at the conduction edge: the band's two branches lie within 1 meV of each other. Near the zone-boundary point k = (0, 0, 0.5) they have no splitting that is linear in k, or one with a coefficient under 0.05 eV Å."]}, "run_times": {"this_property": ["r²SCAN single point, 2 runs (46 atoms): 7 s (24 k-points) and 15 s (90 k-points) on 16 vCPUs (AMD EPYC).", "r²SCAN single point with band energies, 2 runs (46 atoms, 24 k-points): 16 s (bands at 35 k-points) and 23 s (bands at 73 k-points) on 16 vCPUs (AMD EPYC).", "r²SCAN+SOC single point with band energies (46 atoms, 24 k-points, with a search for the band edges over many further k-points): 94 s on 16 vCPUs (AMD EPYC).", "Together these used 41 vCPU-minutes."]}}